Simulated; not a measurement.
{"formula": "DyCd3", "space_group": "Cmcm", "property": "orbital make-up of the electronic states", "method": {"name": "r²SCAN, with Löwdin's projections of the states", "program": "our DFT code", "known_error": "In our tests on 61 crystals, our DFT code and VASP agreed within 0.05 eV on a centre and 1 point on a share nine times in ten, but another choice of orbitals often changes a share by 10 to 60% of itself, and typically moves a centre by 0.1 eV, or by 0.3 for an early metal's d and 0.7 for a metal's p."}, "notes": ["Our DFT code projects the states on free atoms' orbitals, made orthogonal by Löwdin's method, and our own script averages over energy, so counts and shares are approximate.", "A shell's centre is the mean energy of the middle 80% of its filled states, over all its element's atoms, and its marks are the means around their 10% and 90% points. Its count includes its share of the bonds, so a formally empty shell has one too.", "In our tests against measurement (in arXiv:1505.05245 and arXiv:2007.11150), r²SCAN put the d states of Zn and Cd 1.6 to 3.2 eV too high.", "Energies are from the Fermi level, and states are counted down to −17 eV. A shell may have gaps between its marks, so its centre is a mean and needn't be a level. Weight in a distant band can pull a mark far out, and the centre too.", "Densities of states are of both spins, and are converged to about 5%, except beside narrow peaks and in dips. Those at the Fermi level are averaged over about 0.1 eV, so beside a steep edge they take in its tail.", "The rest of the states lies in shells that aren't named, such as most elements' outer s, or in no orbital, as between the atoms. Most metals' empty p shells aren't projected on, so their neighbours' counts and shares take in part of that weight.", "The d shell of Dy is wide enough to take in part of the neighbours' states, so its weight in the filled states and at the Fermi level can be too high.", "The remaining notes are on the crystal's structure and ground state.", "Dy is calculated as trivalent, with its 4f electrons held in the core, so their moment and levels are left out. Its PAW file is pslibrary's, regenerated with an added f projector that was set by agreement with VASP."], "values": {"filled_shells": {"Dy 5d": {"electrons_per_atom": 2.9, "centre_eV": -1.66, "lower_mark_eV": -5.3, "upper_mark_eV": -0.2}, "Cd 4d": {"electrons_per_atom": 10.0, "centre_eV": -9.1, "lower_mark_eV": -9.6, "upper_mark_eV": -8.6}}, "states_at_the_fermi_level_per_eV_per_atom": 0.44, "mean_states_per_eV_per_atom_in_ranges_from_the_fermi_level": {"−1.5 to 0 eV": 0.51, "−0.3 to 0 eV": 0.54, "0 to 0.3 eV": 0.41, "0 to 1.5 eV": 0.43}, "shares_at_the_fermi_level_percent": {"Dy 5d": 59, "Cd 4d": 2, "the rest": 39}, "states_at_the_fermi_level_per_eV_per_atom_of_its_element": {"Dy 5d": 1.04, "Cd 4d": 0.01}}, "structure": {"cell": {"a": 7.039, "b": 10.879, "c": 4.83}, "sites": [["Dy", "4c", 0, 0.1376, 0.25], ["Cd", "4c", 0, 0.6743, 0.25], ["Cd", "8g", 0.2157, 0.4067, 0.25]], "relaxed_in": "r²SCAN", "starting_structure": "a calculated one from the Materials Project"}, "ground_state": {"method": "r²SCAN", "program": "our DFT code", "energy_above_hull_meV_per_atom": 0, "magnetic_order_without_4f_moments": "none"}, "notes_on_the_results": {"notes": ["Within 1.5 eV of the Fermi level the density of states, per eV and atom and averaged over about 0.1 eV, is highest (0.64) at −0.75 eV. Within 1.5 eV of the Fermi level it is lowest (0.37) at +0.65 eV."]}, "run_times": {"this_property": ["Our DFT code, r²SCAN single point with density of states (8 atoms, 288 k-points, 1,694-point k-mesh for the density of states): 25 s on 16 vCPUs (AMD EPYC)."]}}